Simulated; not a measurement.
{"formula": "LiMn3(HPO4)2(PO4)", "space_group": "C2/c", "property": "orbital make-up of the electronic states", "method": {"name": "r²SCAN+U (U = 1.7 eV on Mn), with Löwdin's projections of the states", "program": "our DFT code", "known_error": "In our tests on eleven compounds of Cr to Ni, VASP's U, which acts on other orbitals than our DFT code's, gave the d states 1 to 9 points more of the valence edge, in one made the lowest empty state another band's, and moved the d states' centre up by up to 0.4 eV and the anion's p down by up to 0.6 in the five where those were compared, while another choice of orbitals often changes a share by 10 to 60% of itself."}, "notes": ["Our DFT code projects the states on free atoms' orbitals, made orthogonal by Löwdin's method, and our own script averages over energy, so counts and shares are approximate.", "A shell's centre is the mean energy of the middle 80% of its filled states, over all its element's atoms, and its marks are the means around their 10% and 90% points. Its count includes its share of the bonds, so a formally empty shell has one too.", "Energies are from the valence-band top, and states are counted down to −12 eV. A shell may have gaps between its marks, so its centre is a mean and needn't be a level. Weight in a distant band can pull a mark far out, and the centre too.", "The U lowers the filled states of the shell that it acts on and raises the empty ones, so these figures depend on its size.", "The shares of the highest filled and the lowest empty state are means over any states that are degenerate with them. Those within 0.3 eV can differ, since a flatter band nearby can outweigh that state.", "The remaining notes are on the crystal's structure and ground state.", "In our tests on oxides of divalent Mn or Ni, the gap in r²SCAN with a U was mostly too narrow, by up to 1.8 eV.", "r²SCAN+U can choose the wrong magnetic order, or give one to a crystal that really has none."], "caution": "Some of these results are doubtful; see the notes after them.", "values": {"filled_shells": {"Mn 3d": {"electrons_per_atom": 5.2, "centre_eV": -2.16, "lower_mark_eV": -5.0, "upper_mark_eV": -0.4}, "H 1s": {"electrons_per_atom": 0.4, "centre_eV": -9.24, "lower_mark_eV": -10.4, "upper_mark_eV": -5.9}, "P 3p": {"electrons_per_atom": 1.1, "centre_eV": -6.45, "lower_mark_eV": -8.3, "upper_mark_eV": -3.7}, "O 2p": {"electrons_per_atom": 5.1, "centre_eV": -4.28, "lower_mark_eV": -7.9, "upper_mark_eV": -1.7}}, "shares_within_0.3_eV_of_the_valence_band_top_percent": {"Mn 3d": 55, "O 2p": 40, "P 3p": 1, "the rest": 4}, "shares_within_0.3_eV_of_the_conduction_band_bottom_percent": {"Mn 3d": 5, "H 1s": 4, "O 2p": 3, "P 3p": 1, "the rest": 87}, "shares_of_the_highest_filled_state_percent": {"Mn 3d": 52, "O 2p": 45, "P 3p": 1, "the rest": 3}, "shares_of_the_lowest_empty_state_percent": {"H 1s": 5, "Mn 3d": 3, "O 2p": 1, "P 3p": 1, "the rest": 91}}, "structure": {"cell": {"a": 11.902, "b": 12.576, "c": 6.603, "beta": 115.1}, "sites": [["Li", "4e", 0, -0.0259, 0.25], ["Mn", "4e", 0, 0.7067, 0.25], ["Mn", "8f", 0.2027, 0.1595, 0.6146], ["H", "8f", 0.1289, 0.4956, 0.8171], ["P", "4e", 0, 0.3274, 0.25], ["P", "8f", 0.2051, 0.1102, 0.106], ["O", "8f", 0.0367, 0.2585, 0.4614], ["O", "8f", 0.1096, 0.3989, 0.268], ["O", "8f", 0.1363, 0.0048, 0.0862], ["O", "8f", 0.1427, 0.1683, 0.8801], ["O", "8f", 0.1558, 0.4138, 0.8542], ["O", "8f", 0.2092, 0.1796, 0.2966]], "relaxed_in": "r²SCAN+U (U = 1.7 eV on Mn)", "starting_structure": "a calculated one from the Materials Project"}, "ground_state": {"method": "r²SCAN+U", "program": "our DFT code", "energy_above_hull_meV_per_atom": 8, "magnetic_order": "antiferromagnetic"}, "notes_on_the_results": {"notes": ["What a shell has below the lowest energy that is counted, as in the 2s bands of N, O and F, is left out, so its count can be short. That limit may run through a band here, so the marks and centres of H 1s may depend on it.", "The rest of the states lies in shells that aren't named, such as most elements' outer s, or in no orbital, as between the atoms. At the conduction-band bottom it is so large that the named shells are a poor description. Most metals' empty p shells aren't projected on, so their neighbours' counts and shares take in part of that weight.", "The remaining notes are on the crystal's structure and ground state.", "In rougher runs, whose k-points may differ, another magnetic order lies only 2.6 meV per Mn above the one that is given, and has a gap in r²SCAN+U that is about 0.3 eV narrower."]}, "run_times": {"this_property": ["Our DFT code, r²SCAN+U single point with density of states (84 atoms, 3×3×3 k-mesh, 245-point k-mesh for the density of states, spin-polarised): 28 min on 16 vCPUs (Intel Xeon)."]}}